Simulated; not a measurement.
{"formula": "NiGa", "space_group": "Pm-3m", "property": "relaxed structure and ground state", "method": {"name": "BEEF-vdW", "program": "VASP 6.6.1", "in_general": "The crystal is relaxed with density functional theory in VASP, a plane-wave PAW code, using BEEF-vdW, a nonlocal van der Waals functional that was trained on molecules, solids and surfaces, with spin. DFT starts from a learned potential's guess (PET-MAD or PET-OMat) where that lies near the starting structure, and from the starting structure too where the guess goes far. A few collinear magnetic orders are tried wherever a moment survives, and the relaxation keeps the starting symmetry unless such an order lowers it. All this is at 0 K, for perfectly ordered crystals, without zero-point energy, spin–orbit coupling or a Hubbard U. VASP gives the energies, forces and stresses, and our own optimiser moves the atoms and the cell, with the stress corrected for the finite cutoff."}, "values": {"volume_Å3_per_atom": 12.66, "density_g_per_cm3": 8.42, "formation_energy_eV_per_atom": -0.33, "band_gap_eV": 0.0, "magnetic_order": "none"}, "structure": {"cell": {"a": 2.936}, "sites": [["Ni", "1a", 0, 0, 0], ["Ga", "1b", 0.5, 0.5, 0.5]], "relaxed_in": "BEEF-vdW", "starting_structure": "a measured one from the Crystallography Open Database", "before_relaxation": {"space_group": "Pm-3m", "cell": {"a": 2.886}, "sites": [["Ni", "1a", 0, 0, 0], ["Ga", "1b", 0.5, 0.5, 0.5]]}}, "measured": ["Measured at an unlisted temperature: a = 2.886 Å (Guérin and Guivarc’h, Journal of Applied Physics 66, 2122, 1989; COD 1523760). The relaxed volume is 5.3% larger."], "notes_on_the_results": {"notes": ["Relaxed NiGa: space group Pm-3m, 2 atoms in the primitive cell, 12.66 Å³ per atom, 8.42 g/cm³", "Neighbours: Ni has 8 Ga at 2.54 Å and 6 Ni at 2.94 Å. Ga has 8 Ni at 2.54 Å and 6 Ga at 2.94 Å.", "Formation energy: −0.330 eV per atom, from ferromagnetic fcc Ni (space group Fm-3m) and α-Ga (space group Cmce).", "Magnetism: no moments. No lower state came from starting with parallel spins.", "Band gap (BEEF-vdW): none, so it is a metal. The density of states at the Fermi level, averaged over about 0.1 eV, is 0.44 per eV per atom."]}, "run_times": {"this_calculation": ["VASP, BEEF-vdW single point, 3 runs (2 atoms, light settings): from 12 s (1,458 k-points) to 17 s (256 k-points, spin-polarised) on 16 vCPUs, summing to 45 s.", "The learned potential PET-OMat, finite-difference Hessian to precondition DFT's relaxation, 2 runs (2 atoms): 9 to 10 s each on 4 vCPUs (AMD EPYC).", "VASP, BEEF-vdW relaxation, 2 runs (2 atoms, 3 steps): 42 s (2,048 k-points) and 60 s (4,394 k-points) on 16 vCPUs (AMD EPYC).", "VASP, BEEF-vdW single point with band energies (2 atoms, 13×13×13 k-mesh, bands at 176 k-points): 22 s on 16 vCPUs (AMD EPYC).", "Together these used 46 vCPU-minutes."]}}